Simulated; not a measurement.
{"formula": "MgV2Co3Sb3", "space_group": "Cc", "property": "elastic stiffness", "method": {"name": "r²SCAN, from the stresses under strains of about 1% with the atoms relaxed, at 0 K", "program": "dft", "known_error": "In our tests of r²SCAN on semiconductors and insulators without moments, the bulk modulus was typically 6% from the measured one (167 crystals), and the shear modulus 4%, mostly too high (57)."}, "notes": ["The constants are the independent ones, in Voigt's notation, with x along a and y in the plane of a and b.", "The first three moduli are a polycrystal's, as Hill's means of Reuss's and Voigt's bounds, and they give the sound speeds and the Debye temperature. The hydrostatic bulk modulus is a single crystal's, in the limit of zero pressure. The minimum conductivity is Cahill's estimate of what vibrations alone would carry in the same solid fully disordered, at high temperature, and isn't the crystal's.", "An elastically stable crystal can still have unstable vibrations.", "The values leave out spin–orbit coupling."], "caution": "The crystal's structure or ground state is in some doubt; see the notes after the results.", "values": {"bulk_modulus_GPa": 144, "shear_modulus_GPa": 78.2, "young_modulus_GPa": 198, "poisson_ratio": 0.27, "elastically_stable": true, "elastic_constants_GPa": {"C11": 246, "C12": 89.3, "C13": 95.0, "C22": 244, "C23": 97.1, "C33": 240, "C44": 83.2, "C55": 82.7, "C66": 77.5, "C15": -8.2, "C25": 7.2, "C35": -1.4, "C46": 7.2}, "density_g_per_cm3": 7.52, "hydrostatic_bulk_modulus_GPa": 144, "bulk_modulus_bounds_GPa": [144, 144], "shear_modulus_bounds_GPa": [77.8, 78.6], "universal_anisotropy_index": 0.05, "bulk_over_shear_modulus": 1.84, "young_moduli_along_x_y_z_GPa": [194, 191, 185], "linear_compressibilities_along_x_y_z_per_TPa": [2.34, 2.32, 2.3], "longitudinal_sound_speed_km_per_s": 5.74, "transverse_sound_speed_km_per_s": 3.22, "mean_sound_speed_km_per_s": 3.59, "debye_temperature_K": 420, "minimum_lattice_thermal_conductivity_W_per_m_K": 1.1}, "structure": {"cell": {"a": 7.123, "b": 12.322, "c": 7.137, "beta": 109.56}, "sites": [["Mg", "4a", 0, 0.0841, 0], ["V", "4a", 0.0009, 0.2497, 0.4914], ["V", "4a", 0.4909, 0.0842, 0.4917], ["Co", "4a", 0.1033, 0.416, 0.3605], ["Co", "4a", 0.1278, 0.2599, 0.8604], ["Co", "4a", 0.1396, 0.0962, 0.3879], ["Sb", "4a", 0.2414, 0.0825, 0.7526], ["Sb", "4a", 0.2505, 0.2542, 0.2382], ["Sb", "4a", 0.2506, 0.4207, 0.7409]], "relaxed_in": "r²SCAN", "starting_structure": "a calculated one from the Open Quantum Materials Database"}, "ground_state": {"method": "r²SCAN", "program": "dft", "energy_above_hull_meV_per_atom": 0, "magnetic_order": "none"}, "notes_on_the_results": {"notes": ["The remaining notes are on the crystal's structure and ground state.", "Without spin–orbit coupling, a narrow gap in r²SCAN of a compound of Sb, Te, Hg or Tl can be too wide as well as too narrow."]}, "run_times": {"this_property": ["r²SCAN relaxation in a fixed cell for the elastic constants, 8 runs (18 atoms, 192 k-points, 4 steps): 72 s to 2.6 min each on 16 vCPUs, summing to 16 min."]}}